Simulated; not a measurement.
{"series": "dissociative adsorption, as the cover of the other sites changes (reaction: GeH₄(g) → GeH₃* + H*; crystal: Si; face: (001)-2×1 with rebonded SB steps; at the two atoms of the upper terrace's last dimer (bare Si and bare Si))", "what_changes": "the cover of the other sites", "about": "These values are gathered from the members' own records, and the series may have further members that aren't given here. A pair of members is compared in the methods that have both. The methods disagree on it if two put it in opposite orders, each by more than any stated margin, and it's otherwise too close to tell if one is within that margin. Signs are counted likewise. A percentage is null where the mean size is within the margin. Agreement between methods doesn't show that they're right.", "quantities": [{"quantity": "the adsorption energy, in eV", "methods_and_checks": [{"for": ["H"], "about": "Plane-wave PAW DFT on slabs in the DFT code, with no zero-point terms. A learned potential proposed the structures, r²SCAN+rVV10 converged them, and any other method is a single point on those. This sort of step missed our check against measurements. Against 3 measured activation energies of hydrides' and HCl's sticking on Si(001) and Ge(001), with zero-point terms added and the lowest of our mechanisms for each, r²SCAN+rVV10 was off by 0.33 eV on average (98% of their mean size), and too low in each. On the same structures the error was 0.26 eV (77%) in HSE06-D3(BJ), 0.21 eV (62%) in rev-vdW-DF2, 0.19 eV (57%) in RPBE. An apparent activation energy of sticking is only a rough measure of the saddle's energy from the gas. RPBE has no dispersion term, so can put a state that dispersion binds, as it does a large adsorbed molecule, far too high. The methods' agreement is therefore also counted without it. A value “on a cluster” is a hybrid's on the slab, corrected to the named method on a cluster that is cut from it, and so isn't independent of that hybrid's."}, {"for": ["none"], "about": "Plane-wave PAW DFT on slabs in the DFT code, with no zero-point terms. A learned potential proposed the structures, r²SCAN+rVV10 converged them, and any other method is a single point on those. This sort of step missed our check against measurements. Against 3 measured activation energies of hydrides' and HCl's sticking on Si(001) and Ge(001), with zero-point terms added and the lowest of our mechanisms for each, r²SCAN+rVV10 was off by 0.33 eV on average (98% of their mean size), and too low in each. On the same structures the error was 0.26 eV (77%) in HSE06-D3(BJ), 0.21 eV (62%) in rev-vdW-DF2, 0.19 eV (57%) in RPBE. An apparent activation energy of sticking is only a rough measure of the saddle's energy from the gas. RPBE has no dispersion term, so can put a state that dispersion binds, as it does a large adsorbed molecule, far too high. The methods' agreement is therefore also counted without it."}], "members": [{"member": "H", "r²SCAN+rVV10": -0.2, "CCSD(T) on a cluster": -0.08, "HSE06-D3(BJ)": -0.29, "rev-vdW-DF2": -0.22, "RPBE": 0.06, "ωB97M-V on a cluster": -0.25}, {"member": "none", "note": "Its own record lists a doubt.", "r²SCAN+rVV10": -0.5, "HSE06-D3(BJ)": -0.61, "rev-vdW-DF2": -0.47, "RPBE": -0.03}], "agreement": {"margin": 0.03, "all methods but CCSD(T) on a cluster and RPBE and ωB97M-V on a cluster": {"on_each_member's_sign": {"agree": 2, "disagree": 0}, "on_each_pair's_order": {"agree": 1, "disagree": 0}}, "all methods": {"on_each_member's_sign": {"agree": 0, "disagree": 1, "too_close_to_tell": 1}, "on_each_pair's_order": {"agree": 1, "disagree": 0}}, "HSE06-D3(BJ) against r²SCAN+rVV10": {"on_each_member's_sign": {"agree": 2, "disagree": 0}, "on_each_pair's_order": {"agree": 1, "disagree": 0}, "mean_difference": -0.1, "mean_absolute_difference_as_percent_of_the_mean_size": 28.6, "mean_absolute_difference_in_changes_between_members_as_percent_of_their_mean_size": 6.7}, "rev-vdW-DF2 against r²SCAN+rVV10": {"on_each_member's_sign": {"agree": 2, "disagree": 0}, "on_each_pair's_order": {"agree": 1, "disagree": 0}, "mean_difference": 0.005, "mean_absolute_difference_as_percent_of_the_mean_size": 7.1, "mean_absolute_difference_in_changes_between_members_as_percent_of_their_mean_size": 16.7}, "RPBE against r²SCAN+rVV10": {"on_each_member's_sign": {"agree": 0, "disagree": 1, "too_close_to_tell": 1}, "on_each_pair's_order": {"agree": 1, "disagree": 0}, "mean_difference": 0.365, "mean_absolute_difference_as_percent_of_the_mean_size": 104.3, "mean_absolute_difference_in_changes_between_members_as_percent_of_their_mean_size": 70.0}}}, {"quantity": "the reaction energy, in eV", "methods_and_checks": [{"for": ["H"], "about": "Plane-wave PAW DFT on slabs in the DFT code, with no zero-point terms. A learned potential proposed the structures, r²SCAN+rVV10 converged them, and any other method is a single point on those. This sort of step missed our check against measurements. Against 3 measured activation energies of hydrides' and HCl's sticking on Si(001) and Ge(001), with zero-point terms added and the lowest of our mechanisms for each, r²SCAN+rVV10 was off by 0.33 eV on average (98% of their mean size), and too low in each. On the same structures the error was 0.26 eV (77%) in HSE06-D3(BJ), 0.21 eV (62%) in rev-vdW-DF2, 0.19 eV (57%) in RPBE. An apparent activation energy of sticking is only a rough measure of the saddle's energy from the gas. RPBE has no dispersion term, so can put a state that dispersion binds, as it does a large adsorbed molecule, far too high. The methods' agreement is therefore also counted without it. A value “on a cluster” is a hybrid's on the slab, corrected to the named method on a cluster that is cut from it, and so isn't independent of that hybrid's."}, {"for": ["none"], "about": "Plane-wave PAW DFT on slabs in the DFT code, with no zero-point terms. A learned potential proposed the structures, r²SCAN+rVV10 converged them, and any other method is a single point on those. This sort of step missed our check against measurements. Against 3 measured activation energies of hydrides' and HCl's sticking on Si(001) and Ge(001), with zero-point terms added and the lowest of our mechanisms for each, r²SCAN+rVV10 was off by 0.33 eV on average (98% of their mean size), and too low in each. On the same structures the error was 0.26 eV (77%) in HSE06-D3(BJ), 0.21 eV (62%) in rev-vdW-DF2, 0.19 eV (57%) in RPBE. An apparent activation energy of sticking is only a rough measure of the saddle's energy from the gas. RPBE has no dispersion term, so can put a state that dispersion binds, as it does a large adsorbed molecule, far too high. The methods' agreement is therefore also counted without it."}], "members": [{"member": "H", "r²SCAN+rVV10": -2.38, "CCSD(T) on a cluster": -2.34, "HSE06-D3(BJ)": -2.47, "rev-vdW-DF2": -2.2, "RPBE": -1.91, "ωB97M-V on a cluster": -2.5}, {"member": "none", "note": "Its own record lists a doubt.", "r²SCAN+rVV10": -2.27, "HSE06-D3(BJ)": -2.38, "rev-vdW-DF2": -2.06, "RPBE": -1.75}], "agreement": {"margin": 0.03, "all methods but CCSD(T) on a cluster and RPBE and ωB97M-V on a cluster": {"on_each_member's_sign": {"agree": 2, "disagree": 0}, "on_each_pair's_order": {"agree": 1, "disagree": 0}}, "all methods": {"on_each_member's_sign": {"agree": 2, "disagree": 0}, "on_each_pair's_order": {"agree": 1, "disagree": 0}}, "HSE06-D3(BJ) against r²SCAN+rVV10": {"on_each_member's_sign": {"agree": 2, "disagree": 0}, "on_each_pair's_order": {"agree": 1, "disagree": 0}, "mean_difference": -0.1, "mean_absolute_difference_as_percent_of_the_mean_size": 4.3, "mean_absolute_difference_in_changes_between_members_as_percent_of_their_mean_size": 18.2}, "rev-vdW-DF2 against r²SCAN+rVV10": {"on_each_member's_sign": {"agree": 2, "disagree": 0}, "on_each_pair's_order": {"agree": 1, "disagree": 0}, "mean_difference": 0.195, "mean_absolute_difference_as_percent_of_the_mean_size": 8.4, "mean_absolute_difference_in_changes_between_members_as_percent_of_their_mean_size": 27.3}, "RPBE against r²SCAN+rVV10": {"on_each_member's_sign": {"agree": 2, "disagree": 0}, "on_each_pair's_order": {"agree": 1, "disagree": 0}, "mean_difference": 0.495, "mean_absolute_difference_as_percent_of_the_mean_size": 21.3, "mean_absolute_difference_in_changes_between_members_as_percent_of_their_mean_size": 45.5}}}]}